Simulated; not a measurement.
{"formula": "SrAgAsO4", "space_group": "Cmcm", "property": "point defect", "of": {"defect": "La on Sr's site"}, "method": {"name": "HSE06 supercell at one k-point, with the atoms held where r²SCAN left them after a search in PBEsol, and corrected for its size", "program": "VASP 6.6.1, with our DFT code for the band gap and the permittivities, and pydefect 0.10.1 for the correction"}, "notes": ["Charges from +1 to −1 were calculated, in a supercell of 84 atoms whose images lie 9.7 Å apart. There, at one mean-value k-point, away from Γ, VASP relaxed eleven defect structures with PBEsol, and then, with r²SCAN, the best at each charge that the defect held. A relaxation stops, often at its first step in the second functional, once it is predicted to gain under 4 meV more in the first or 8 meV in the second, and that gain is counted. One that runs out of steps may have up to 50 meV left. The size correction (after Kumagai and Oba) uses a static permittivity of 7.4 to 13.7 by axis.", "Only the nearest neighbours are listed, so longer bonds may be left out.", "The remaining notes are on the crystal's structure and ground state.", "r²SCAN puts Cu's and Ag's filled d levels too high, so such a compound's gap is typically 0.8 to 1.5 eV too narrow, and can close."], "caution": "Some of these results are doubtful; see the notes after them.", "structure": {"cell": {"a": 6.1, "b": 9.677, "c": 7.206}, "sites": [["Ag", "4c", 0, 0.3146, 0.25], ["Sr", "4a", 0, 0, 0], ["As", "4c", 0, 0.647, 0.25], ["O", "8f", 0, 0.2521, 0.5593], ["O", "8g", 0.2231, 0.541, 0.25]], "relaxed_in": "r²SCAN", "starting_structure": "a calculated one, made by putting other elements into a structure from the Materials Project or the Crystallography Open Database and relaxing it with the learned potential PET-OMat"}, "values": {"host_band_gap_eV": 3.12, "stable_charges": [1, 0], "transition_levels": [{"charges": "+1/0", "above_valence_band_eV": 3.07, "below_conduction_band_eV": 0.06, "kind": "shallow donor"}]}, "ground_state": {"method": "r²SCAN", "program": "our DFT code", "energy_above_hull_meV_per_atom": 37, "magnetic_order": "none"}, "notes_on_the_results": {"notes": ["VASP then ran HSE06 on three of the defect's structures and on the perfect cell, with the atoms held. Those are the states that were stable in r²SCAN or might become so, with any other spin that lay lowest in PBEsol but that neither of the two could hold, and the hybrid hasn't tested any other charge. The valence-band top is the perfect cell's highest level, moved by r²SCAN's step from its k-point to the true top, and the gap of 3.1 eV is HSE06's by our DFT code.", "As the Fermi level rises through the gap, the defect's charge goes from +1 to 0. (+1/0) is shallow: no deeper state of its electron was found, and a hydrogen-like model with a calculated band mass of 0.38 free-electron masses binds it by roughly 0.055 eV. No negative state was found to be stable in the gap (though the crossing (+1/−1) lies only 0.30 eV inside the conduction band).", "Counting from the valence-band top, the study from r²SCAN's energies, in the same gap, has (+1/0) shallow, about 0.055 eV from the conduction-band bottom by a hydrogen-like model; (0/−1) at 3.09 eV.", "At a charge of +1, it has 6 O at 2.42 Å, where Sr had 6 O at 2.49 Å.", "Where La has a partly filled d or f shell, its levels are less sure, since its structures and spins come from semilocal functionals, and a hybrid too can misplace such a shell. At a charge of −1 the extra electrons spread widely from each of the search's usual starting structures that settled in PBEsol, whose conduction band lies too low. So four distorted starting structures were relaxed again at a k-point where that band lies 0.55 eV higher. The lowest structure that kept those electrons localised was relaxed in r²SCAN at the usual k-point, and kept them there too.", "A shallow level's depth isn't the hybrid's own, since the model takes its mass and permittivity from the study in r²SCAN. HSE06 often makes so wide a gap too narrow, by a few tenths of an eV or, in the widest, by over 2 eV, so levels may lie further from one edge or both than is given, and one just inside the true gap may be missed."], "on_the_method": {"known_error": "Twenty donors' levels were 0.13 eV from measured ones on average, but the eight deeper than 0.1 eV were 0.3 off and the worst 1.2."}}, "run_times": {"this_property": ["Our DFT code, r²SCAN single point (14 atoms, 48 k-points): 7 s on 4 vCPUs (Intel Xeon).", "Our DFT code, HSE06 single point with band energies (14 atoms, 48 k-points, bands at 3 k-points): 52 s on 16 vCPUs (AMD EPYC).", "Our DFT code, r²SCAN single point with band energies (14 atoms, 90 k-points, bands at 4 k-points): 12 s on 4 vCPUs (Intel Xeon).", "Our DFT code, r²SCAN DFPT Γ-point phonons, permittivity and Born charges with their ground state (14 atoms, 72 k-points, further k-points of its own for the field's response): 6.0 min on 4 vCPUs (AMD EPYC 7R43).", "pydefect, finite-size charge corrections, 13 runs: 2 to 4 s each on 4 vCPUs, summing to 38 s.", "Its runs, timed or not, include those on the perfect crystal, and the semilocal search for the defect's structures."]}}